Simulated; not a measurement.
{"formula": "VW2Mo", "space_group": "F-43m", "property": "orbital make-up of the electronic states", "method": {"name": "r²SCAN, with Löwdin's projections of the states", "program": "our DFT code", "known_error": "In our tests on 61 crystals, our DFT code and VASP agreed within 0.05 eV on a centre and 1 point on a share nine times in ten, but another choice of orbitals often changes a share by 10 to 60% of itself, and typically moves a centre by 0.1 eV, or by 0.3 for an early metal's d and 0.7 for a metal's p."}, "notes": ["Our DFT code projects the states on free atoms' orbitals, made orthogonal by Löwdin's method, and our own script averages over energy, so counts and shares are approximate.", "A shell's centre is the mean energy of the middle 80% of its filled states, over all its element's atoms, and its marks are the means around their 10% and 90% points. Its count includes its share of the bonds, so a formally empty shell has one too.", "Energies are from the Fermi level, and states are counted down to −17 eV. A shell may have gaps between its marks, so its centre is a mean and needn't be a level. Weight in a distant band can pull a mark far out, and the centre too.", "Densities of states are of both spins, and are converged to about 5%, except beside narrow peaks and in dips. Those at the Fermi level are averaged over about 0.1 eV, so beside a steep edge they take in its tail.", "The rest of the states lies in shells that aren't named, such as most elements' outer s, or in no orbital, as between the atoms. Most metals' empty p shells aren't projected on, so their neighbours' counts and shares take in part of that weight.", "These states are calculated without spin–orbit coupling, which would split W 5d."], "structure": {"cell": {"a": 6.236}, "sites": [["V", "4a", 0, 0, 0], ["W", "4b", 0.5, 0.5, 0.5], ["W", "4c", 0.25, 0.25, 0.25], ["Mo", "4d", 0.75, 0.75, 0.75]], "relaxed_in": "r²SCAN", "starting_structure": "a calculated one from the Open Quantum Materials Database"}, "values": {"filled_shells": {"V 3d": {"electrons_per_atom": 3.9, "centre_eV": -1.79, "lower_mark_eV": -4.1, "upper_mark_eV": -0.6}, "W 5d": {"electrons_per_atom": 4.9, "centre_eV": -2.7, "lower_mark_eV": -4.5, "upper_mark_eV": -0.9}, "Mo 4d": {"electrons_per_atom": 5.3, "centre_eV": -2.6, "lower_mark_eV": -4.7, "upper_mark_eV": -0.9}}, "states_at_the_fermi_level_per_eV_per_atom": 0.43, "mean_states_per_eV_per_atom_in_ranges_from_the_fermi_level": {"−1.5 to 0 eV": 1.08, "−0.3 to 0 eV": 0.45, "0 to 0.3 eV": 0.39, "0 to 1.5 eV": 0.61}, "shares_at_the_fermi_level_percent": {"W 5d": 32, "V 3d": 26, "Mo 4d": 20, "the rest": 21}, "states_at_the_fermi_level_per_eV_per_atom_of_its_element": {"V 3d": 0.45, "W 5d": 0.28, "Mo 4d": 0.35}}, "ground_state": {"method": "r²SCAN", "program": "our DFT code", "energy_above_hull_meV_per_atom": 2, "magnetic_order": "none"}, "notes_on_the_results": {"notes": ["Within 1.5 eV of the Fermi level the density of states, per eV and atom and averaged over about 0.1 eV, is highest (1.76) at −1.20 eV. It stays above half of that from −1.98 to −0.58 eV, which reaches beyond those 1.5 eV. Within 1.5 eV of the Fermi level it is lowest (0.37) at +0.25 eV."]}, "run_times": {"this_property": ["Our DFT code, r²SCAN single point with density of states (4 atoms, 10×10×10 k-mesh, 18×18×18 k-mesh for the density of states): 19 s on 4 vCPUs (AMD EPYC)."]}}